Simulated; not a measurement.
{"what": "The passage of one Mg atom through monolayer 1H-MoSe₂ with O in place of one Se of the upper face.", "series": ["Metals through monolayer 1H-MoSe₂ with O in place of one Se of the upper face (the metal changes)", "Mg through openings in monolayer 1H-MoSe₂ (the opening changes)", "Mg through sheets with O in place of one chalcogen of the upper face (the sheet changes)"], "method": "Plane-wave PAW DFT in our DFT code, with a smooth cutoff about 540 eV, Gaussian smearing of 0.01 eV, a dipole correction and a search for lower electronic states at each minimum and top. Structures, and every value that names no other method, are from r²SCAN+rVV10 on Γ alone, at its own lattice constant. The values of HSE06+rVV10, rev-vdW-DF2, RPBE are single points at those structures, and not their own minima or saddles. HSE06's rVV10 has our DFT code's own fitted damping. RPBE has no dispersion. Each value under energies includes the change that r²SCAN+rVV10 gave on a Γ-centred 3×3 k-mesh. The periodic cell is neutral, with one guest, and the sheet free-standing, with no substrate, metal film or field. Energies are static, with no zero-point or thermal terms, and with collinear spin and no spin–orbit coupling.", "search": "The learned potential PET-MAD-S 1.6 proposed the structures: it dropped the atom on up to ten spots of each face (or of one, where they're alike) and put it at 16 random places in the sheet, all within 2.5 Å of the defect's middle, and relaxed 14 ways through, of which 3 had their minima relaxed in DFT. The minima and tops given here were then relaxed in r²SCAN+rVV10, with every atom free and the cell fixed, the tops by a climbing elastic band. The atom was also dropped into the widest channel in r²SCAN+rVV10 itself. The path is the lowest over all those hops, which may be joined through copies by symmetry. Hops that looked far lower than the highest weren't climbed. No path was tried on which the atom stays behind in place of one of the sheet's, so a lower route may exist.", "lab_check": "The barriers are unchecked, as we found no measured one for a metal's passage through a known opening. Against related measurements, mostly on supported sheets or bulk crystals, r²SCAN+rVV10 missed two of our marks. Taking a top under the free atom's energy plus 0.3 eV as passable, it gave 4 of 5 reported outcomes (3 of them inferred with DFT's help), but not the only one that was blocked, Au at bilayer silica. For K on graphene it gave a binding 46% (0.46 eV) stronger, and a height just over 7% lower, than those on graphite, against marks of 25% and 7%. It met our marks on 6 bond lengths in graphene's holes (1.2% off on average; 4 are EXAFS fits of N-doped carbon powders) and on adatoms' sites and magnetism (5 of 6 right, but not Co's site).", "known_errors": "The search can miss a lower path or minimum. A second one, with other random starts and twice the effort, moved 5 of 58 random cases' barriers by over 0.1 eV: one down by 0.4 eV (53%), and four up by 8 to 14%. Another learned potential led DFT to a barrier over 0.1 eV lower in 2 of 27 (by 4 to 5%), and to such a deeper minimum in 1 of 28 (by 7% of its binding). Cells about twice as large moved 10 barriers by 0.05 eV on average (1.5% of their mean, but 45% of the smallest), and their binding energies by up to 7%, though the cases that depend most on the k-mesh weren't among them. In 4 cases VASP, on the same structures, differed by up to 0.02 eV in the barrier (at most 8%) and up to 0.13 eV in the binding energy (29% of that one).", "definitions": "A minimum counts if the guest has pulled none of the sheet's atoms from its place and lies within 3.3 Å of the defect's axis, or else only where no other was found. A landing is the lowest such one that an atom dropped from that side relaxed into, which can lie within the sheet, or at which the proposed paths stopped at over 2.2 Å from the middle on that side, if the way from there has the same top. A barrier is the path's top over that landing, so it leaves out the energy to get away again afterwards. The binding energy is the free atom's and the empty sheet's, less that of the deepest minimum that counts, which needn't lie on the path. A height is over the sheet's middle plane, as that lies about the atom. The solid metal is hcp Mg.", "empty_sheet": {"cell": "Mo27Se53O1", "unstrained_lattice_constant_A": 3.304, "faces_are_alike": false, "widest_straight_channel_radius_to_the_nuclei_A": 1.83, "cell_moment_muB": {"r²SCAN+rVV10": 0.0, "HSE06+rVV10": 0.0, "rev-vdW-DF2": 0.0, "RPBE": 0.0}, "highest_filled_and_lowest_empty_level_from_the_upper_vacuum_eV": {"r²SCAN+rVV10": [-5.63, -4.09], "HSE06+rVV10": [-5.86, -3.95]}, "about": "This is the lowest form that was found from starts near the plain cut. One whose atoms have hopped to other sites could be lower.", "largest_move_as_the_opening_relaxed_A": 0.25}, "free_atom_moment_muB": {"r²SCAN+rVV10": 0.0, "HSE06+rVV10": 0.0, "rev-vdW-DF2": 0.0, "RPBE": 0.0}, "energies": {"barrier_from_above_eV": {"r²SCAN+rVV10": 3.82, "HSE06+rVV10": 3.65, "rev-vdW-DF2": 4.29, "RPBE": 4.02}, "barrier_from_below_eV": {"r²SCAN+rVV10": 3.03, "HSE06+rVV10": 2.91, "rev-vdW-DF2": 3.59, "RPBE": 3.47}, "binding_energy_eV": {"r²SCAN+rVV10": 1.21, "HSE06+rVV10": 1.11, "rev-vdW-DF2": 1.03, "RPBE": 0.56}, "top_over_the_free_atom_eV": {"r²SCAN+rVV10": 2.62, "HSE06+rVV10": 2.54, "rev-vdW-DF2": 3.26, "RPBE": 3.46}, "deepest_minimum_over_the_solid_metal_eV": {"r²SCAN+rVV10": 0.61}, "top_over_the_solid_metal_eV": {"r²SCAN+rVV10": 4.43}, "deepest_minimum_over_an_adatom_on_the_perfect_sheet_eV": {"r²SCAN+rVV10": -0.78, "HSE06+rVV10": -0.72, "rev-vdW-DF2": -0.68, "RPBE": -0.55}, "top_over_an_adatom_on_the_perfect_sheet_eV": {"r²SCAN+rVV10": 3.05, "HSE06+rVV10": 2.93, "rev-vdW-DF2": 3.61, "RPBE": 3.47}}, "agreement": {"barrier_from_above": "The 4 functionals span 0.64 eV (17% of r²SCAN+rVV10's value), and agree on the sign.", "binding_energy": "The 4 functionals span 0.65 eV (54% of r²SCAN+rVV10's value), and agree on the sign.", "top_over_the_free_atom": "The 4 functionals span 0.92 eV (35% of r²SCAN+rVV10's value), and agree on the sign."}, "rates": {"about": "log₁₀ of the passages a second of an atom at the upper landing, by Arrhenius's law with an assumed, and not calculated, attempt frequency of 10¹³ per second. It leaves out getting away on the far side, and the atom's leaving by easier ways.", "at_100_C": {"r²SCAN+rVV10": -38.6, "HSE06+rVV10": -36.3, "rev-vdW-DF2": -44.9, "RPBE": -41.3, "spread_in_decades": 8.6}, "at_400_C": {"r²SCAN+rVV10": -15.6, "HSE06+rVV10": -14.3, "rev-vdW-DF2": -19.1, "RPBE": -17.1, "spread_in_decades": 4.8}}, "landing_from_above": {"height_A": 3.0, "nearest_neighbours_A": {"O": [1.98]}, "guest_hirshfeld_moment_muB": 0.0, "guest_bader_charge_e": 0.96, "largest_move_of_a_sheet_atom_A": 0.07, "cell_moment_muB": {"r²SCAN+rVV10": 0.0, "HSE06+rVV10": 0.0, "rev-vdW-DF2": 0.0, "RPBE": 0.0}, "highest_filled_and_lowest_empty_level_from_the_upper_vacuum_eV": {"r²SCAN+rVV10": [-4.46, -4.0], "HSE06+rVV10": [-4.57, -3.88]}}, "landing_from_below": {"height_A": -3.81, "nearest_neighbours_A": {"Se": [2.86, 2.86, 2.9]}, "guest_hirshfeld_moment_muB": 0.0, "guest_bader_charge_e": 0.73, "largest_move_of_a_sheet_atom_A": 0.07, "cell_moment_muB": {"r²SCAN+rVV10": 0.0, "HSE06+rVV10": 0.0, "rev-vdW-DF2": 0.0, "RPBE": 0.0}, "highest_filled_and_lowest_empty_level_from_the_upper_vacuum_eV": {"r²SCAN+rVV10": [-4.6, -4.09], "HSE06+rVV10": [-4.74, -3.96]}}, "top_of_the_path": {"height_A": -1.51, "nearest_neighbours_A": {"O": [2.06], "Se": [2.32, 2.57, 2.57], "Mo": [2.65, 3.14, 3.14]}, "guest_hirshfeld_moment_muB": 0.03, "guest_bader_charge_e": 1.64, "sheet_bonds_opened": ["Mo–O from 2.06 to 2.68 Å", "Mo–Se from 2.54 to 4.83 Å"], "sheet_bonds_made": ["Mo–Se from 4.24 to 2.89 Å"], "largest_move_of_a_sheet_atom_A": 1.29, "cell_moment_muB": {"r²SCAN+rVV10": 0.0, "HSE06+rVV10": 0.0, "rev-vdW-DF2": 2.0, "RPBE": 0.0}, "highest_filled_and_lowest_empty_level_from_the_upper_vacuum_eV": {"r²SCAN+rVV10": [-5.08, -4.76], "HSE06+rVV10": [-5.4, -4.62]}, "energy_of_bending_the_sheet_alone_eV": 6.36}, "path": {"about": "From above to below, in r²SCAN+rVV10, without the finer mesh. Energies count from the landing from above, and the images' include the smearing's entropy.", "steps": [{"minimum_eV": 0.0, "height_A": 3.0, "nearest_neighbours_A": {"O": [1.98]}}, {"hop": "climbed", "top_eV": 3.77, "images_height_A": [3.0, 2.19, 1.52, 0.56, -0.62, -1.51, -2.15, -3.08, -3.81], "images_eV": [0.0, 0.93, 2.62, 3.02, 3.19, 3.78, 2.91, 1.57, 0.81], "images_cell_moment_muB": [0.0, 0.0, 0.0, 0.0, 0.0, 2.0, 0.0, 0.0, 0.0]}, {"minimum_eV": 0.81, "height_A": -3.81, "nearest_neighbours_A": {"Se": [2.86, 2.86, 2.9]}}], "crosses_this_far_from_the_axis_A": 1.2}, "structures": {"about": "Cartesian positions in Å, from r²SCAN+rVV10, of the guest and of 24 of the sheet's atoms about its way.", "cell": [[14.866, 8.583, 0.0], [-14.866, 8.583, 0.0], [0.0, 0.0, 17.0]], "empty": ["Mo 3.28 -1.89 -0.03", "Mo 1.55 0.89 -0.09", "Se 3.20 0.01 1.62", "Se 3.30 0.01 -1.68", "Mo -1.55 0.89 -0.10", "O 0.00 0.00 0.93", "Se 0.00 0.00 -1.90", "Se -1.61 2.77 1.62", "Se -1.66 2.85 -1.68", "Mo 0.00 3.79 -0.03", "Se 1.61 2.77 1.62", "Se 1.66 2.85 -1.68", "Mo -1.63 -4.75 0.00", "Se 0.00 -5.70 1.67", "Se 0.00 -5.73 -1.65", "Mo -3.28 -1.90 -0.03", "Se -1.59 -2.78 1.62", "Se -1.64 -2.86 -1.68", "Mo 1.63 -4.75 0.00", "Mo 0.00 -1.78 -0.10", "Se 1.59 -2.78 1.62", "Se 1.64 -2.86 -1.68", "Se -3.20 0.01 1.62", "Se -3.30 0.01 -1.68"], "landing_from_above": ["Mg -0.47 -0.28 2.90", "Mo 3.28 -1.89 -0.02", "Mo 1.56 0.90 -0.09", "Se 3.20 0.01 1.63", "Se 3.30 0.01 -1.69", "Mo -1.56 0.90 -0.10", "O 0.00 0.00 1.00", "Se 0.00 0.00 -1.88", "Se -1.60 2.76 1.63", "Se -1.67 2.85 -1.69", "Mo 0.00 3.79 -0.02", "Se 1.61 2.77 1.63", "Se 1.66 2.85 -1.69", "Mo -1.63 -4.76 -0.01", "Se 0.00 -5.71 1.67", "Se 0.00 -5.74 -1.65", "Mo -3.28 -1.89 0.00", "Se -1.59 -2.77 1.66", "Se -1.65 -2.87 -1.68", "Mo 1.63 -4.76 0.00", "Mo 0.00 -1.80 -0.10", "Se 1.59 -2.77 1.63", "Se 1.64 -2.87 -1.69", "Se -3.19 0.01 1.66", "Se -3.31 0.01 -1.68"], "landing_from_below": ["Mg 0.00 -2.12 -3.92", "Mo 3.28 -1.88 -0.03", "Mo 1.55 0.89 -0.10", "Se 3.20 0.01 1.62", "Se 3.31 0.03 -1.69", "Mo -1.55 0.89 -0.10", "O 0.00 -0.02 0.89", "Se 0.00 0.02 -1.97", "Se -1.61 2.76 1.62", "Se -1.66 2.86 -1.69", "Mo 0.00 3.79 -0.03", "Se 1.61 2.76 1.62", "Se 1.66 2.86 -1.69", "Mo -1.63 -4.76 -0.01", "Se 0.00 -5.70 1.66", "Se 0.00 -5.75 -1.66", "Mo -3.28 -1.88 -0.03", "Se -1.58 -2.77 1.59", "Se -1.66 -2.88 -1.72", "Mo 1.63 -4.76 -0.01", "Mo 0.00 -1.80 -0.15", "Se 1.58 -2.77 1.59", "Se 1.66 -2.88 -1.72", "Se -3.20 0.01 1.62", "Se -3.31 0.03 -1.69"], "top_of_the_path": ["Mg 0.00 -1.28 -1.91", "Mo 3.41 -1.91 -0.03", "Mo 1.51 1.00 -0.38", "Se 3.06 0.04 1.49", "Se 3.33 -0.01 -1.76", "Mo -1.51 1.00 -0.38", "O 0.00 -0.39 -0.06", "Se 0.00 0.89 -2.72", "Se -1.57 2.74 1.47", "Se -1.74 3.07 -1.78", "Mo 0.00 3.89 -0.12", "Se 1.57 2.74 1.47", "Se 1.74 3.07 -1.78", "Mo -1.94 -4.81 0.11", "Se 0.00 -5.60 1.70", "Se 0.00 -5.54 -1.44", "Mo -3.41 -1.91 -0.03", "Se -1.81 -2.84 1.74", "Se -1.91 -3.00 -1.75", "Mo 1.94 -4.81 0.11", "Mo 0.00 -3.07 0.05", "Se 1.81 -2.84 1.74", "Se 1.91 -3.00 -1.75", "Se -3.06 0.05 1.49", "Se -3.33 -0.01 -1.77"]}, "run_times": ["relaxation with r²SCAN+rVV10 in our DFT code (3 atoms): 7 s on 8 vCPUs (AMD EPYC).", "starting structures, relaxed by the learned potential PET-MAD-S 1.6 (81 atoms): 52 s on 4 vCPUs (AMD EPYC).", "r²SCAN+rVV10 relaxations in our DFT code, with searches for lower electronic states, 11 runs (81 to 82 atoms): 172 to 594 s each on 16 vCPUs (AMD EPYC, AMD EPYC 9755, Intel Xeon).", "a search for resting places and paths, by the learned potential PET-MAD-S 1.6 (82 atoms): 1,047 s on 8 vCPUs (AMD EPYC).", "r²SCAN+rVV10 climbing elastic band in our DFT code, with a search for lower electronic states at its top, 6 runs (82 atoms): 1,537 to 8,471 s each on 16 vCPUs (AMD EPYC, Intel Xeon).", "single points in our DFT code, with searches for lower electronic states, by r²SCAN+rVV10, rev-vdW-DF2, RPBE, 5 runs (1 to 82 atoms): 46 to 3,149 s each on 16 vCPUs (AMD EPYC, AMD EPYC 9755).", "HSE06+rVV10 single point in our DFT code, started from r²SCAN+rVV10's, with searches for lower electronic states, 3 runs (82 atoms): 63 to 112 s each on one H100.", "single points in our DFT code, with searches for lower electronic states, by r²SCAN+rVV10 (81 atoms): 869 s on 16 vCPUs (AMD EPYC 9755).", "HSE06+rVV10 single point in our DFT code, started from r²SCAN+rVV10's, with searches for lower electronic states, 2 runs (1 to 81 atoms): 12 to 54 s each on one H200.", "r²SCAN+rVV10 relaxation of the solid metal in our DFT code (2 atoms): 24 s on 8 vCPUs (AMD EPYC)."]}